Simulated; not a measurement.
{"reaction": "YCp2(SiMe3) → YCp2 + SiMe3", "what": "Loss of SiMe3 from bis(cyclopentadienyl)(trimethylsilyl)yttrium as a radical, in the gas", "ligands": {"Cp": "cyclopentadienyl", "SiMe3": "trimethylsilyl"}, "about": "Each species is calculated as one uncharged molecule in vacuum, in its lowest form found, whatever its form in a real solid, liquid or vapour. Molecules are chosen to fill series, and some have never been made.", "series": ["Loss of SiMe3 from MCp2(SiMe3) as a radical, in the gas", "Loss of X from YCp2X as a radical, in the gas", "Loss of SiMe3 from Y(SiMe3)Z2 as a radical, in the gas"], "method": {"program": "The DFT code, in Gaussian basis sets, with all electrons and scalar relativity (X2C).", "structures": "Shapes, conformers and spins were searched with the learned potential OrbMol-v2. The lowest few of each spin were then relaxed in PBE0-D3(BJ), which also gave the harmonic vibrations. That used x2c-TZVPPall on C and H, and the energies' basis on other atoms.", "energies": "Single points on those structures, each with a search for lower electronic states, in x2c-TZVPPall (quadruple zeta from K on) with added diffuse functions, and with no counterpoise correction. Open shells are unrestricted, and so is a singlet where that lowers it. Each species has the spin that is lowest in ωB97M-V, which is the main method. ωB97M(2) is a double hybrid. Its second-order term can fail badly for a partly filled d shell, above all in the first row.", "CCSD(T)": "On restricted Hartree–Fock orbitals, in x2c-TZVPPall, plus MP2's change on going to x2c-QZVPPall with added diffuse functions. Hf to Hg instead have cc-pwCVTZ-PP and cc-pwCVQZ-PP, with core potentials. The valence is correlated, with any shells just under it, and the rest is frozen. It isn't extrapolated to a complete basis.", "thermal_terms": "An ideal gas at 1 bar, of rigid rotors with PBE0-D3(BJ)'s unscaled harmonic vibrations. The entropy of modes under about 100 cm⁻¹ is damped by Grimme's formula. Only one conformer counts, so entropies and free energies of floppy molecules are rough. All the methods share these terms, and the spin–orbit shift.", "charges_and_bond_orders": "Intrinsic charges and spin populations come from the DFT code's own form of intrinsic atomic orbitals, and bond orders are Wiberg–Mayer indices in similar orbitals.", "spin_orbit_coupling": "Its shift is that of self-consistent two-component PBE0, in a triple-zeta basis with spin–orbit core potentials on heavy atoms. A light degenerate radical has its first-order lowering instead, and a free F, Cl or Br atom has its hydride's shift plus that lowering (an atom's from the DFT code's built-in PBE atom)."}, "check_against_measurements": "This reaction counts as unchecked, as the check had too few cases like it. On 30 measured transition metals' bond enthalpies (nearly all to F, Cl or methyl, and none of them to Zr or Hf), ωB97M-V is off by a mean of 18 kJ/mol (4.8%), and passes the marks that were set beforehand.", "check_of_the_search": "Of 139 random reactions that were searched again, with 2.5 times the effort and other random starts, 0 of 263 species and 2 of 32 saddles came out over 4 kJ/mol lower. The largest fall in a barrier was 41 kJ/mol (13%). The reaction enthalpies moved by a mean of 0.1 kJ/mol (0.04%). That leaves out 1 whose repeat hadn't ended.", "doubts": ["Some of these results are doubtful; see the notes after them."], "products_less_reactants": {"enthalpy_at_298_K_kJ_per_mol": {"ωB97M-V": 259.3, "PBE0-D3(BJ)": 239.3, "r²SCAN-D4": 225.6, "ωB97M(2)": 245.6, "CCSD(T)": 255.6}, "agreement": "The 5 values agree on its sign. They span 34 kJ/mol, or 13% of ωB97M-V's.", "its_parts_kJ_per_mol": {"ωB97M-V electronic energy": 263.9, "spin–orbit shift": 0.0, "PBE0-D3(BJ) zero-point energy": -2.9, "heating to 298 K": -1.7}, "PBE0-D3(BJ)_entropy_at_298_K_J_per_mol_K": 168, "ωB97M-V_Gibbs_energy_at_1_bar_kJ_per_mol": {"298 K": 209, "500 K": 172, "700 K": 136}, "D3(BJ)_dispersion's_part_of_PBE0's_value_kJ_per_mol": 21.0}, "the_broken_bond_in_PBE0-D3(BJ)": {"ligand": "SiMe3", "distances_Å": {"Y–Si": 2.922}, "bond_order": 0.72, "relaxed_force_constant_N_per_m": 83, "ligand's_intrinsic_charge_e": -0.4, "ligand's_Bader_charge_e": -0.62, "electronic_energy_to_part_the_unrelaxed_fragments_kJ_per_mol": 257, "their_relaxation_afterwards_kJ_per_mol": {"the rest": -1, "the ligand": -13}}, "ceilings_on_the_rate": {"method": "A rough ceiling, as no path was searched: the equilibrium constant, times the rate at which the two products would rejoin if every collision of hard spheres 5 Å across did so, and at most kT/h. A barrier to rejoining, a change of spin or the need to line up makes the real rate lower, perhaps by powers of ten. It's the forward rate alone, in the high-pressure limit, so a small molecule at a reactor's pressure can be far slower, and a surface far faster. The rates aren't checked against measurements, and an error of 10 kJ/mol changes one 8-fold at 300 °C. The methods share their entropies, whose error can be tenfold too, and isn't in the spread.", "200 °C": {"log10_of_the_rate_per_s": {"ωB97M-V": -9.8, "PBE0-D3(BJ)": -7.6, "r²SCAN-D4": -6.1, "ωB97M(2)": -8.3, "CCSD(T)": -9.4}, "spread_across_methods_in_powers_of_ten": 3.7, "in_ωB97M-V": {"set_by": "the products' parting", "ΔH_kJ_per_mol": 257, "log10_of_the_prefactor_of_exp(−ΔH/RT)_per_s": 18.5}}, "300 °C": {"log10_of_the_rate_per_s": {"ωB97M-V": -4.8, "PBE0-D3(BJ)": -3.0, "r²SCAN-D4": -1.7, "ωB97M(2)": -3.5, "CCSD(T)": -4.5}, "spread_across_methods_in_powers_of_ten": 3.1, "in_ωB97M-V": {"set_by": "the products' parting", "ΔH_kJ_per_mol": 255, "log10_of_the_prefactor_of_exp(−ΔH/RT)_per_s": 18.4}}, "400 °C": {"log10_of_the_rate_per_s": {"ωB97M-V": -1.3, "PBE0-D3(BJ)": 0.3, "r²SCAN-D4": 1.4, "ωB97M(2)": -0.2, "CCSD(T)": -1.0}, "spread_across_methods_in_powers_of_ten": 2.6, "in_ωB97M-V": {"set_by": "the products' parting", "ΔH_kJ_per_mol": 253, "log10_of_the_prefactor_of_exp(−ΔH/RT)_per_s": 18.4}}}, "species": [{"species": "YCp2(SiMe3)", "name": "bis(cyclopentadienyl)(trimethylsilyl)yttrium", "formula": "C13H19SiY", "spin": "singlet", "starts_relaxed": {"by the learned potential": 32, "by DFT, until clearly higher": 1}, "in_PBE0-D3(BJ)": {"bonds_to_the_centre": [{"ligand": "Cp", "count": 2, "binds": "by 5 of its 5 possible donor atoms", "distances_Å": {"Y–C": [2.613, 2.614, 2.615, 2.618, 2.621]}, "sum_of_those_bonds'_orders": 1.06, "ligand's_intrinsic_charge_e": -0.38}, {"ligand": "SiMe3", "count": 1, "distances_Å": {"Y–Si": 2.922}, "bond_order": 0.72, "relaxed_force_constant_N_per_m": 83, "ligand's_intrinsic_charge_e": -0.4}], "angles_degrees": {"Cp–Y–Cp": [140], "Cp–Y–Si": [108, 112]}, "centre's_charge_e": {"intrinsic": 1.16, "Bader": 1.88}, "dipole_moment_D": 3.49, "highest_filled_level_eV": -5.17, "orbital_gap_eV": 3.64, "zero_point_energy_kJ_per_mol": 729.4, "entropy_at_298_K_J_per_mol_K": 594, "strongest_harmonic_infrared_bands_[cm⁻¹,km/mol]": [[799, 369], [804, 68], [853, 142], [3021, 90], [3099, 79]], "atoms_Å": "Y 0.000 0.000 0.000; C 1.942 -1.744 0.158; C 1.694 -1.571 -1.220; C 2.076 -0.258 -1.568; C 2.559 0.376 -0.404; C 2.477 -0.540 0.665; H 1.772 -2.649 0.725; H 1.302 -2.317 -1.895; H 2.029 0.174 -2.557; H 2.937 1.387 -0.340; H 2.776 -0.353 1.684; C -2.548 -0.589 -0.127; C -2.487 0.819 -0.097; C -1.891 1.250 -1.302; C -1.581 0.110 -2.073; C -1.987 -1.029 -1.345; H -2.957 -1.218 0.651; H -2.847 1.453 0.697; H -1.716 2.277 -1.590; H -1.132 0.107 -3.055; H -1.905 -2.055 -1.675; C 1.348 1.167 3.767; Si -0.177 1.260 2.631; C -1.599 0.571 3.698; C -0.544 3.128 2.500; H 1.166 1.685 4.714; H 2.222 1.629 3.300; H 1.609 0.131 4.001; H -1.674 1.115 4.645; H -1.444 -0.485 3.935; H -2.564 0.654 3.191; H 0.267 3.662 1.998; H -1.462 3.325 1.939; H -0.663 3.570 3.495"}}, {"species": "YCp2", "name": "bis(cyclopentadienyl)yttrium", "formula": "C10H10Y", "spin": "doublet", "⟨S²⟩_in_ωB97M-V": 0.751, "starts_relaxed": {"by the learned potential": 32, "by DFT, until clearly higher": 3}, "in_PBE0-D3(BJ)": {"bonds_to_the_centre": [{"ligand": "Cp", "count": 2, "binds": "by 5 of its 5 possible donor atoms", "distances_Å": {"Y–C": [2.611, 2.612, 2.614, 2.622, 2.627]}, "sum_of_those_bonds'_orders": 1.11, "ligand's_intrinsic_charge_e": -0.4}], "angles_degrees": {"Cp–Y–Cp": [136]}, "centre's_charge_e": {"intrinsic": 0.79, "Bader": 1.38}, "centre's_intrinsic_spin_population": 0.97, "dipole_moment_D": 0.14, "highest_filled_level_eV": -3.43, "orbital_gap_eV": 1.95, "zero_point_energy_kJ_per_mol": 439.0, "entropy_at_298_K_J_per_mol_K": 425, "strongest_harmonic_infrared_bands_[cm⁻¹,km/mol]": [[788, 168], [795, 180], [851, 52], [1038, 49], [3229, 101]], "atoms_Å": "Y 0.000 0.000 0.000; C 0.299 0.209 -2.585; C 0.656 -1.117 -2.268; C 1.850 -1.074 -1.516; C 2.226 0.276 -1.367; C 1.263 1.071 -2.023; H -0.562 0.514 -3.163; H 0.127 -2.008 -2.573; H 2.388 -1.929 -1.133; H 3.102 0.641 -0.851; H 1.276 2.148 -2.100; C -2.515 0.608 -0.362; C -2.476 -0.087 0.864; C -1.775 0.711 1.792; C -1.385 1.902 1.142; C -1.846 1.837 -0.189; H -2.990 0.266 -1.269; H -2.919 -1.052 1.060; H -1.582 0.462 2.825; H -0.852 2.728 1.589; H -1.716 2.599 -0.943"}}, {"species": "SiMe3", "name": "trimethylsilyl radical", "formula": "C3H9Si", "smiles": "C[Si](C)C", "spin": "doublet", "⟨S²⟩_in_ωB97M-V": 0.751}], "notes_on_the_results": {"doubts": ["The DFT code warned of YCp2 in CCSD(T) (large singles), so that method's value is less sure."]}, "run_times": ["search over shapes, conformers and spins, with the learned potential OrbMol-v2, 3 runs (13 to 34 atoms): 19 to 240 s each on 4 vCPUs (AMD EPYC).", "PBE0-D3(BJ) relaxations and vibrations, in the DFT code (34 atoms): 455 s on 16 vCPUs (AMD EPYC).", "single points in four functionals, with PBE0's charges and bond orders, in the DFT code (34 atoms): 470 s on 16 vCPUs (AMD EPYC).", "PBE0-D3(BJ) relaxations and vibrations, in the DFT code (21 atoms): 814 s on 8 vCPUs (AMD EPYC).", "single points in four functionals, with PBE0's charges and bond orders, in the DFT code (21 atoms): 491 s on 8 vCPUs (AMD EPYC).", "PBE0-D3(BJ) relaxations and vibrations, in the DFT code (13 atoms): 36 s on 4 vCPUs (AMD EPYC).", "single points in four functionals, with PBE0's charges and bond orders, in the DFT code (13 atoms): 38 s on 4 vCPUs (AMD EPYC).", "PBE0 single points without and with spin–orbit coupling, in the DFT code (34 atoms): 35 s on 16 vCPUs (AMD EPYC).", "CCSD(T) in a triple-zeta basis, and MP2 in a quadruple-zeta one, in the DFT code, 2 runs (21 to 34 atoms): 88 to 146 s each on one H200.", "PBE0 single points without and with spin–orbit coupling, in the DFT code (21 atoms): 301 s on 8 vCPUs (AMD EPYC).", "PBE0 single points without and with spin–orbit coupling, in the DFT code (13 atoms): 22 s on 4 vCPUs (AMD EPYC).", "CCSD(T) in a triple-zeta basis, and MP2 in a quadruple-zeta one, in the DFT code (13 atoms): 49 s on 16 vCPUs (AMD EPYC).", "PBE0-D3(BJ) single points of the two unrelaxed fragments, in the DFT code (21 atoms): 33 s on 8 vCPUs (AMD EPYC)."]}